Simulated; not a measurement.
{"formula": "CoAuS2", "space_group": "R-3m", "property": "band gap under pressure", "method": {"name": "r²SCAN, from cells of slightly less and more volume with the shape and atoms relaxed, at 0 K", "program": "dft", "known_error": "In our tests of r²SCAN on nine mostly stiff crystals without moments, the gap's dE/d ln V was on average 1.0 eV from the measured one and its dE/dP 7 meV per GPa, though a soft crystal's error per GPa can be many times that."}, "notes": ["The slopes leave out spin–orbit coupling, which can change them.", "The remaining notes are on the crystal's structure and ground state.", "With spin–orbit coupling a gap in r²SCAN is usually too narrow, so it needn't be nearer the real one than the gap without."], "caution": "Some of these results are doubtful; see the notes after them.", "structure": {"cell": {"a": 3.358, "c": 20.704}, "sites": [["Co", "3a", 0, 0, 0], ["Au", "3b", 0, 0, 0.5], ["S", "6c", 0, 0, 0.3883]], "relaxed_in": "r²SCAN", "starting_structure": "a guess, made by putting other elements into a known structure and scaling its cell"}, "values": {"gap_slope_with_pressure_meV_per_GPa": -10.6, "gap_slope_with_log_volume_eV": 1.16, "least_direct_gap_slope_with_log_volume_eV": -0.37, "hydrostatic_bulk_modulus_GPa": 110}, "ground_state": {"method": "r²SCAN", "program": "dft", "energy_above_hull_meV_per_atom": 0, "band_gap_eV": 0.57, "band_gap_with_spin_orbit_eV": 0.47, "magnetic_order": "none"}, "notes_on_the_results": {"notes": ["With 2% less and more volume (steps of 0.02 in ln V), and the shape and atoms relaxed, the pressure changes by +2.29 and −2.09 GPa, which is a bulk modulus of 110 GPa. Each 1% of volume changes a by 0.44% and c by 0.13%.", "The r²SCAN gap changes by −25 meV when squeezed and by +22 meV when stretched, so dE/d ln V is 1.16 eV and dE/dP is −10.6 meV per GPa.", "The least direct gap changes by +7 meV when squeezed and by −8 meV when stretched, so its dE/d ln V is −0.37 eV and its dE/dP is 3.4 meV per GPa.", "A slope of under 1 eV in the volume is within the method's error, so even its sign is unsure.", "The remaining notes are on the crystal's structure and ground state.", "The crystal's relaxation began in space group P2_1/m with 8 atoms in the primitive cell, and ended within 0.03 Å of the higher symmetry of space group R-3m.", "At its size, the gap in r²SCAN is typically 20 to 40% too narrow, by our tests, and can be under half the real one."]}, "run_times": {"this_property": ["r²SCAN relaxation in a fixed cell, 5 runs (4 atoms, 722 k-points): from 12 s (1 step) to 17 s (3 steps) on 4 vCPUs (Intel Xeon), summing to 74 s.", "r²SCAN single point with band energies, 3 runs (4 atoms, 432 k-points, bands at 59 k-points): 6 to 11 s each on 4 vCPUs (Intel Xeon), summing to 28 s.", "Together these used 6.8 vCPU-minutes."]}}